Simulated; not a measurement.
{"material": "an amorphous solid of 80.0% TeO₂, 20.0% Li₂O by moles", "nominal_atomic_percent": {"Li": 13.33, "O": 60.0, "Te": 26.67}, "how_its_cells_were_made": "The learned potential PET-MAD-S 1.6 cooled 6 melts of about 100 atoms (starting temperature 3200 to 3800 K) at 88 to 100 K/ps, with its pressure corrected to DFT's, to 45% of their starting temperature, and then to 300 K in a few ps. VASP, in r²SCAN+rVV10 without spin, then relaxed each glass's atoms and volume at 0 K. Springs kept the hot anions from pairing. So fast a quench leaves more disorder than a real glass has, and the composition may really crystallise or unmix.", "cell": "Number 1 of 6. One cell's values scatter about the glass's.", "atoms_in_the_cell": {"Li": 14, "O": 61, "Te": 27}, "structure": {"method": "A learned potential's quench, last relaxed in r²SCAN+rVV10 by our DFT code.", "cubic_cell_side_angstrom": 11.489, "positions_angstrom": {"Li": [[7.56, 10.15, 3.36], [0.51, 5.21, 3.27], [9.69, 4.26, 9.41], [2.69, 5.13, 4.78], [6.75, 5.21, 3.2], [11.27, 11.11, 9.17], [10.24, 2.41, 1.19], [5.64, 7.99, 8.88], [2.4, 3.1, 6.12], [7.66, 3.25, 10.7], [6.06, 4.91, 9.91], [3.06, 7.93, 6.64], [9.56, 1.09, 10.39], [6.36, 11.34, 5.95]], "O": [[5.4, 5.88, 1.57], [2.16, 7.4, 8.43], [5.87, 3.72, 11.45], [11.01, 3.38, 10.94], [2.23, 6.27, 3.19], [0.72, 10.13, 6.18], [4.05, 8.37, 10.07], [3.43, 5.94, 11.35], [4.81, 1.36, 3.13], [9.08, 9.07, 4.0], [10.79, 11.26, 10.96], [7.6, 0.28, 4.55], [0.27, 3.72, 2.06], [9.67, 2.37, 5.17], [6.24, 9.93, 9.18], [2.06, 4.83, 7.24], [3.56, 8.44, 4.61], [1.49, 7.19, 5.69], [9.87, 11.41, 6.11], [4.78, 5.05, 5.35], [0.67, 4.49, 5.08], [5.58, 3.75, 2.83], [7.76, 7.62, 8.89], [8.77, 2.06, 2.79], [4.58, 11.23, 5.27], [1.09, 5.39, 9.78], [4.14, 0.16, 0.78], [6.44, 0.63, 10.92], [1.02, 1.76, 6.59], [5.96, 9.2, 3.33], [1.54, 0.07, 8.53], [11.05, 6.97, 3.68], [5.99, 6.85, 10.61], [2.48, 2.08, 1.6], [2.2, 0.28, 3.75], [10.11, 6.57, 9.78], [8.07, 11.05, 1.69], [8.34, 0.28, 8.97], [8.27, 6.32, 3.43], [4.64, 6.68, 7.65], [5.44, 4.09, 8.23], [9.61, 5.09, 5.94], [3.83, 10.99, 9.86], [3.32, 2.45, 10.58], [1.49, 9.93, 0.67], [8.25, 2.98, 8.93], [3.16, 3.22, 4.32], [10.45, 9.67, 8.36], [0.05, 0.93, 1.9], [6.11, 7.51, 5.64], [10.58, 1.39, 8.68], [7.99, 5.09, 10.18], [8.64, 2.02, 0.21], [11.0, 3.82, 7.73], [8.14, 9.68, 7.17], [7.39, 4.08, 4.74], [3.2, 9.67, 7.55], [10.54, 8.51, 0.14], [3.76, 2.12, 7.14], [0.05, 6.02, 0.64], [6.51, 1.52, 7.2]], "Te": [[11.2, 10.33, 0.99], [0.64, 2.37, 8.37], [2.78, 5.65, 8.81], [1.53, 7.82, 3.95], [8.21, 9.8, 9.05], [4.98, 2.84, 4.45], [2.61, 9.37, 9.31], [2.07, 11.36, 6.71], [9.19, 4.11, 4.35], [5.11, 2.22, 8.39], [0.14, 7.28, 10.66], [9.36, 0.71, 4.18], [0.91, 4.26, 0.28], [10.17, 9.6, 6.5], [4.62, 7.28, 0.35], [5.42, 10.59, 10.97], [9.43, 7.66, 2.87], [2.64, 0.96, 11.41], [8.51, 1.69, 7.67], [0.02, 5.37, 6.57], [4.57, 4.15, 1.16], [1.22, 1.89, 3.02], [5.2, 7.67, 3.98], [5.94, 5.74, 6.67], [7.43, 1.29, 1.43], [4.05, 11.13, 3.53], [8.22, 6.86, 10.55]]}}, "density": {"method": "The volume that VASP's r²SCAN+rVV10 gave after the learned potential's quench.", "known_error": "It was 4% from the measured density (root mean square) in 45 oxide glasses and dense films.", "g_per_cm3": 4.95}, "thermal_conductivity": {"method": "Calculated by the harmonic theory of Allen and Feldman, in r²SCAN+rVV10 without spin, by our plane-wave PAW DFT code. That relaxed the cell's atoms again at its volume, to 0.003 eV/Å, and found its force constants by perturbation theory, at 500 eV and Γ. They were interpolated to 4×4×4 wavevectors, with the long-ranged forces of the Born charges. A mode's diffusivity sums its couplings to the others by the heat flux, and we gave that sum's delta function a Gaussian's standard deviation of 0.97 meV, which is four spacings of the lower half of the modes. The modes have Bose–Einstein statistics, and the structure is frozen at every temperature. Anharmonicity, the long free paths of sound waves, any electrons' heat and a film's interfaces are left out.", "known_error": "It usually reads low, and it failed its check on films. For about 55 bulk oxide glasses at room temperature, it gave a median 0.8 of the measured value, and 0.65 to 1.1 for eight in ten. About a quarter of those were measured as diffusivities, which we multiplied by our own heat capacities. For 19 oxide and nitride films the median was 0.8 too, but that range was 0.5 to 1.6, and it predicted the changes between one laboratory's films no better than assuming none. In–Zn and In–Ga–Zn oxides read 0.45 to 0.75, and no oxide of Hf or Zr could be checked. Other temperatures are nearly unchecked, and the cold values can be much lower still, as Si₃N₄'s was at 100 K.", "at_300_k_w_per_m_k": 0.52, "along_x_y_and_z_at_300_k_w_per_m_k": [0.522, 0.557, 0.48], "by_temperature_w_per_m_k": {"100 K": 0.294, "150 K": 0.383, "200 K": 0.445, "250 K": 0.489, "300 K": 0.52, "400 K": 0.559, "500 K": 0.58, "600 K": 0.594}}, "dielectric_response": {"method": "Perturbation theory in r²SCAN+rVV10 by our DFT code, on a shifted 2×2×2 mesh, with the ions' part from the harmonic modes at Γ. One soft mode can dominate that part in a cell.", "known_error": "These weren't themselves checked against measurements. In 356 oxide cells both constants were a median 2% above those of a method in VASP, whose static constant erred by about 25% against measured oxides. That one was 1.6 to 1.8 times too high for five of nine films with much La or Zr, and only 0.4 to 0.6 of the four highest measured constants, those of Nb₂O₅, SrTa₂O₆, LaLuO₃ and a bismuth borate.", "electronic_dielectric_constant": 4.06, "static_dielectric_constant": 20.5, "mean_born_charges_e": {"Li": 1.16, "O": -2.02, "Te": 3.96}}, "run_times": ["r²SCAN+rVV10 relaxation, perturbation theory with a field and Allen–Feldman sums in our DFT code (102 atoms): 592 s on 16 vCPUs (AMD EPYC)."]}